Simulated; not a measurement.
{"formula": "CoP", "space_group": "Pnma", "property": "the elastic constants, and the bulk, shear and Young's moduli, in HSE06", "method": {"name": "small strains in HSE06, starting from the crystal as relaxed in HSE06", "program": "dft", "run_in": "HSE06", "in_general": "The crystal is relaxed in HSE06, with D3 dispersion if its ground state is in HSE06+D3 or has layers, chains or molecules, and strained slightly along each independent direction, in its magnetic order. Each cell's atoms are relaxed on a coarse k-mesh, and r²SCAN's change of stress on a fine one corrects for that, except in magnetic, correlated or nearly gapless insulators. The moduli are Hill's means at 0 K. The DFT code relaxes the crystal and each strained cell's atoms, and gives the stresses. Our own scripts combine them and fit the constants.", "caveats": ["Those differ slightly, which adds to the error of any difference between the runs, and can by itself fail a check."]}, "caution": "Some of these results are doubtful; see the notes after them.", "values": {"bulk_modulus_in_HSE06_in_GPa": 203, "shear_modulus_in_HSE06_in_GPa": 124, "Young's_modulus_in_HSE06_in_GPa": 309}, "structure": {"cell": {"a": 5.028, "b": 3.21, "c": 5.499}, "sites": [["Co", "4c", -0.0031, 0.25, 0.2015], ["P", "4c", 0.1887, 0.25, 0.5789]], "relaxed_in": "HSE06", "starting_structure": "a measured one from the Crystallography Open Database"}, "notes_on_the_results": {"notes": ["The DFT code strained the relaxed crystal in HSE06. Its largest moment is 0.41 μB. Its stresses are corrected for a coarse k-mesh by runs of r²SCAN. r²SCAN has next to no gap there, so a second coarse mesh checks that correction. HSE06 is poor for d metals. In a magnetic alloy or element, HSE06 has several states of the d orbitals, and one of lower symmetry may lie below this one. In our tests in HSE06 one did in four of eight such metals, by 0.04 to 0.21 eV per atom.", "Elastic constants in GPa (atoms relaxed under strains of about 2%, x along a and y in the plane of a and b): C₁₁ = 398, C₁₂ = 111, C₁₃ = 83.8, C₂₂ = 357, C₂₃ = 168, C₃₃ = 352, C₄₄ = 108, C₅₅ = 154, C₆₆ = 122.", "A polycrystal, by Hill's mean: bulk modulus 203 GPa, shear modulus 124 GPa, Young's modulus 309 GPa, Poisson's ratio 0.25.", "With 250 k-points on the coarse mesh in place of 160, the bulk and shear moduli are 207 and 124 GPa, and single strains' stiffnesses move by up to 5%.", "Held at HSE06's lattice and not its own, and with its atoms relaxed, r²SCAN gives a bulk modulus of 202 GPa and a shear modulus of 121 GPa."], "on_the_method": {"caveats": ["The DFT code strained the relaxed crystal in HSE06. Its largest moment is 0.41 μB. Its stresses are corrected for a coarse k-mesh by runs of r²SCAN.", "With 250 k-points on the coarse mesh in place of 160, the bulk and shear moduli are 207 and 124 GPa, and single strains' stiffnesses move by up to 5%.", "r²SCAN has next to no gap there, so a second coarse mesh checks that correction. HSE06 is poor for d metals. In a magnetic alloy or element, HSE06 has several states of the d orbitals, and one of lower symmetry may lie below this one. In our tests in HSE06 one did in four of eight such metals, by 0.04 to 0.21 eV per atom."]}}, "run_times": {"this_calculation": ["r²SCAN relaxation in a fixed cell for the elastic constants, 12 runs (8 atoms, 3,822 k-points, spin-polarised): from 2.4 min (5 steps) to 19 min (6 steps) on 16 vCPUs, summing to 96 min.", "r²SCAN relaxation in a fixed cell for the elastic constants, with its SCF unconverged (8 atoms, 3,822 k-points, spin-polarised, 3 steps): 11 min on 16 vCPUs (AMD EPYC).", "HSE06 relaxation in a fixed cell for the elastic constants, 7 runs (8 atoms, 160 k-points, spin-polarised): from 3.1 min (3 steps) to 13 min (5 steps) on 16 vCPUs, summing to 62 min.", "r²SCAN single point for the elastic constants, 26 runs (8 atoms, spin-polarised): from 17 s (160 k-points) to 38 s (250 k-points) on 4 vCPUs (AMD EPYC), summing to 11 min.", "r²SCAN single point for the elastic constants, 14 runs (8 atoms, 3,822 k-points, spin-polarised): 46 s to 3.5 min each on 16 vCPUs, summing to 27 min.", "HSE06 single point for the elastic constants, 6 runs (8 atoms, 250 k-points, spin-polarised): 4.9 to 17 min each on 16 vCPUs, summing to 60 min.", "Together these used 69 vCPU-hours."]}}